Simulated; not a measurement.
{"formula": "Ba2Sr2Cu3CoO12", "space_group": "Pm", "property": "band gap", "method": {"name": "HSE06, without phonons or spin–orbit coupling", "program": "dft", "known_error": "In our tests HSE06 left no gap in two magnets that are measured to have one of about 1 eV or more."}, "notes": ["The calculation keeps the crystal's symmetry, so it could miss a gap that needs orbitals or charges to order, or atoms to pair.", "The remaining notes are on the crystal's structure and ground state.", "Without a U, r²SCAN can turn an insulating oxide or halide with moments into a metal.", "r²SCAN can give a metal moments that are too large, or that the real one lacks, and can choose the wrong order."], "caution": "The crystal's structure or ground state is in some doubt; see the notes after the results.", "values": {"band_gap_eV": 0.0}, "structure": {"cell": {"a": 7.779, "b": 7.761, "c": 7.782, "beta": 90.15}, "sites": [["Ba", "1a", 0, 0, 0], ["Ba", "1a", 0.4952, 0, 0.0013], ["Ba", "1b", 0.001, 0.5, 0.4949], ["Ba", "1b", 0.4962, 0.5, 1], ["Sr", "1a", 0.0041, 0, 0.4924], ["Sr", "1a", 0.4935, 0, 0.4938], ["Sr", "1b", 0.0024, 0.5, 0.0026], ["Sr", "1b", 0.4931, 0.5, 0.4928], ["Cu", "2c", 0.2482, 0.2501, 0.2488], ["Cu", "2c", 0.248, 0.2501, 0.7467], ["Cu", "2c", 0.7483, 0.25, 0.2484], ["Co", "2c", 0.748, 0.2496, 0.7438], ["O", "1a", 0.2486, 0, 0.2583], ["O", "1a", 0.248, 0, 0.7356], ["O", "1a", 0.7481, 0, 0.2604], ["O", "1a", 0.7482, 0, 0.7418], ["O", "1b", 0.249, 0.5, 0.25], ["O", "1b", 0.2499, 0.5, 0.7436], ["O", "1b", 0.7481, 0.5, 0.2485], ["O", "1b", 0.7473, 0.5, 0.744], ["O", "2c", 0.2428, 0.2549, 0.9963], ["O", "2c", 0.2524, 0.2461, 0.4989], ["O", "2c", 0.4997, 0.25, 0.2588], ["O", "2c", 0.5094, 0.2495, 0.7408], ["O", "2c", 0.7465, 0.2475, 0.5079], ["O", "2c", 0.7513, 0.2536, 0.9843], ["O", "2c", 0.9869, 0.25, 0.7455], ["O", "2c", 0.9969, 0.2495, 0.2489]], "relaxed_in": "r²SCAN", "starting_structure": "a calculated one from the Materials Project"}, "ground_state": {"method": "r²SCAN", "program": "dft", "energy_above_hull_meV_per_atom": 156, "band_gap_eV": 0.0, "magnetic_order": "ferromagnetic", "kind_of_order_is_decided_in_this_method": false}, "notes_on_the_results": {"notes": ["Neither spin has a gap at the Fermi level in HSE06.", "The remaining notes are on the crystal's structure and ground state.", "The magnetic order is undecided, since the lowest states are too close to rank with confidence."]}, "run_times": {"this_property": ["HSE06 single point with band energies, 2 runs (40 atoms, 36 k-points, bands at 13 k-points, spin-polarised): 3.5 to 11 min each on 32 vCPUs (AMD EPYC).", "PBEsol+U single point, 4 runs (40 atoms, 8 k-points, spin-polarised): 51 s to 1.8 min each on 4 vCPUs, summing to 5.8 min.", "PBEsol+U search for the lowest filling of the orbitals (40 atoms, 8 k-points, spin-polarised, light settings): 4.8 min on 16 vCPUs (AMD EPYC).", "PBEsol+U single point (40 atoms, 8 k-points, spin-polarised): 2.5 min on 16 vCPUs (AMD EPYC).", "Together these used 10 vCPU-hours."]}}